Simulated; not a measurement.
{"formula": "Ti12ZnSn3", "space_group": "Pmmm", "property": "electric field gradients and quadrupole couplings", "method": {"name": "r²SCAN", "program": "dft", "known_error": "In our tests on 74 crystals, none a known magnet or with a U, 83 quadrupole couplings lay typically 10% from the measured ones, but small ones can be far off, and in four salts with nearly degenerate d orbitals Fe's Mössbauer splittings were mostly 1.6 to 3 times too large."}, "notes": ["The gradients are for atoms at rest. Vzz is the tensor's principal value of largest size. A coupling is the size of eQVzz/h, for the isotope's tabulated quadrupole moment Q (Stone, IAEA, INDC(NDS)-0833, 2021). A site's number counts its element's sites in the structure's order.", "Spin–orbit coupling is left out, which can move the gradients at and beside Sn. In our tests it moved some heavy elements' by next to nothing, and Bi's in Bi₂Se₃ by over half.", "The remaining notes are on the crystal's structure and ground state.", "r²SCAN can give a metal moments that are too large, or that the real one lacks, and can choose the wrong order."], "caution": "Some of these results are doubtful; see the notes after them.", "values": {"sites": {"Ti1": {"Vzz_1e21_V_per_m2": 1.39, "asymmetry": 0.24, "isotope": "49Ti", "quadrupole_coupling_size_MHz": 8.31, "highest_NQR_line_MHz": 1.77}, "Ti2": {"Vzz_1e21_V_per_m2": 2.17, "asymmetry": 0.05, "isotope": "49Ti", "quadrupole_coupling_size_MHz": 12.9, "highest_NQR_line_MHz": 2.77}, "Ti3": {"Vzz_1e21_V_per_m2": 3.12, "asymmetry": 0.26, "isotope": "49Ti", "quadrupole_coupling_size_MHz": 18.6, "highest_NQR_line_MHz": 3.97}, "Ti4": {"Vzz_1e21_V_per_m2": -0.27, "asymmetry": 0.89, "isotope": "49Ti", "quadrupole_coupling_size_MHz": 1.64, "highest_NQR_line_MHz": 0.321}, "Ti5": {"Vzz_1e21_V_per_m2": 1.9, "asymmetry": 0.27, "isotope": "49Ti", "quadrupole_coupling_size_MHz": 11.3, "highest_NQR_line_MHz": 2.41}, "Zn": {"Vzz_1e21_V_per_m2": -0.31, "asymmetry": 0.49, "Vzz_axis": "along c", "isotope": "67Zn", "quadrupole_coupling_size_MHz": 0.925, "highest_NQR_line_MHz": 0.266}, "Sn1": {"Vzz_1e21_V_per_m2": 2.32, "asymmetry": 0.3}, "Sn2": {"Vzz_1e21_V_per_m2": 0.41, "asymmetry": 0.4}}}, "structure": {"cell": {"a": 5.207, "b": 5.197, "c": 10.411}, "sites": [["Ti", "2i", 0.2582, 0, 0], ["Ti", "2j", 0.2507, 0, 0.5], ["Ti", "2r", 0, 0.5, 0.1175], ["Ti", "2r", 0, 0.5, 0.3716], ["Ti", "4v", 0.5, 0.2521, 0.2434], ["Zn", "1f", 0.5, 0.5, 0], ["Sn", "1h", 0.5, 0.5, 0.5], ["Sn", "2q", 0, 0, 0.2498]], "relaxed_in": "r²SCAN", "starting_structure": "a calculated one from the Alexandria database"}, "ground_state": {"method": "r²SCAN", "program": "dft", "energy_above_hull_meV_per_atom": 22, "magnetic_order": "ferrimagnetic", "kind_of_order_is_decided_in_this_method": false}, "notes_on_the_results": {"notes": ["At Ti1, Ti2, Ti3, Ti4, Ti5, Sn1 and Sn2, a coarser mesh of k-points may change the gradient by up to a quarter, or by 0.04 × 10²¹ V/m² where it is small.", "The gradients are those of the magnetic state, whose order, uneven filling of the orbitals or slight distortion can give a site a gradient or an asymmetry that the structure's symmetry forbids. Where it makes a site's atoms differ, the largest is given. Vzz runs from +1.20 to +1.39 at Ti1, from +2.03 to +2.17 at Ti2 and from +1.72 to +1.90 at Ti5. An NQR line leaves out the hyperfine field of that order, which would split it.", "Where the asymmetry is near 1, Vzz's sign and axis say little.", "The remaining notes are on the crystal's structure and ground state.", "The magnetic order is undecided, since the lowest states are too close to rank with confidence.", "In its magnetic order, a distortion shifts atoms by up to 0.03 Å, which is averaged out in the structure that is given."]}, "run_times": {"this_property": ["r²SCAN single point with electric field gradients, 2 runs (32 atoms, spin-polarised): 1.9 min (192 k-points) and 2.7 min (108 k-points) on 16 vCPUs."]}}